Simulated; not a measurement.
{"property": "how strain changes a point defect's energies", "host": "hcp Ti", "formula": "Ti", "defect": "Zn on a site of Ti", "symbol": "Zn_Ti", "method": "Plane-wave PAW DFT, in a supercell of 96 sites with 6×6×4 k-points, Methfessel–Paxton smearing of 0.2 eV and the defect's own symmetry, at 0 K and without vibrations, dispersion or spin–orbit coupling. It started on that site and was rattled and relaxed, and no other site was searched. PBEsol relaxed the atoms to 0.005 eV/Å without strain, and to 0.01 at each strain of the series. r²SCAN and RPBE each moved the atoms again, without strain. Each method has its own lattice and elastic constants, and its cutoff's middle is 390 eV in PBEsol, 450 eV in r²SCAN and 390 eV in RPBE. Each relaxed cell was searched for lower electronic states of that symmetry. A strained one starts from the unstrained structure and magnetic order, so another form may come lower under strain. Dipoles come from the stress less the perfect supercell's, averaged over the defect's own symmetry.", "known_error": "On about 4×4×4 k-points the main method (PBEsol, or RPBE in Fe, Co and Ni) missed 63 measured volumes of solutes and vacancies in elemental metals by just over 25% of their mean size on average, with every clear sign right, which narrowly fails a mark that was set beforehand. It was worst in iron and for both vacancies that were checked, whose contractions came out about twice the measured ones. No compound was checked. The series' departures from straight lines depend on the k-mesh, and are unsure.", "definitions": "Strain and stress are positive in tension. The conventional cell's a lies along x and its b in the plane of x and y, and tensors are listed as xx, yy, zz, yz, xz and xy. The elastic dipole is minus the formation energy's slope in the strain, with the atoms' chemical potentials fixed. The relaxation volume is that energy's slope in the pressure, where 1 Å³ is 6.24 meV/GPa. It's the crystal's change of volume at a fixed number of sites. An atom's listed neighbours are only its nearest, and may leave out bonds that are over about a tenth longer. Under biaxial strain the crystal is a film on the named plane with a free face, and under uniaxial stress a bar along the named direction with free sides, both by linear elasticity.", "notes": ["In this host the slopes under biaxial strain or uniaxial stress may depend on the k-mesh. In three of eight repeats on a finer k-mesh in non-cubic metals, a single defect's slope under biaxial strain or uniaxial stress moved by 12 to 17%, while its volume held."], "host_crystal": {"space_group": "P6_3/mmc", "a_b_c_Å": {"PBEsol": [2.901, 2.901, 4.589], "r²SCAN": [2.935, 2.935, 4.637], "RPBE": [2.967, 2.967, 4.695]}, "volume_per_atom_Å3": {"PBEsol": 16.72, "r²SCAN": 17.3, "RPBE": 17.89}, "bulk_modulus_GPa": {"PBEsol": 120, "r²SCAN": 118, "RPBE": 106}, "elastic_constants_in_PBEsol_GPa": {"C11": 178, "C12": 95, "C13": 82, "C33": 201, "C44": 41, "C66": 41}}, "structure_in_PBEsol": {"point_group_within_0.04_Å": "-6m2", "in_words": "One Zn has 12 Ti at 2.81 to 2.87 Å, and lies on a site of Ti, which in the perfect crystal has 12 neighbours at a mean 2.87 Å.", "nearest_atoms_Å": ["Zn 0.00 0.00 0.00", "Ti 1.43 -0.83 2.28", "Ti 1.43 -0.83 -2.28", "Ti 0.00 1.65 2.28", "Ti -1.43 -0.83 2.28", "Ti 0.00 1.65 -2.28", "Ti -1.43 -0.83 -2.28", "Ti -1.47 2.47 0.00", "Ti -2.87 0.04 0.00", "Ti 1.41 -2.50 0.00", "Ti 2.87 0.04 0.00", "Ti -1.41 -2.50 0.00", "Ti 1.47 2.47 0.00"]}, "elastic_dipole_eV": {"PBEsol": [-3.1, -3.1, -2.1, 0.0, 0.0, 0.0], "r²SCAN": [-3.4, -3.4, -2.0, 0.0, 0.0, 0.0], "RPBE": [-2.7, -2.7, -1.5, 0.0, 0.0, 0.0]}, "relaxation_volume_Å3": {"PBEsol": -3.8, "r²SCAN": -4.0, "RPBE": -3.4}, "slopes_of_the_formation_energy": {"meV_per_%_of_biaxial_strain": {"(0 0 1)": {"PBEsol": 45, "r²SCAN": 53, "RPBE": 42}}, "meV_per_%_of_strain_under_uniaxial_stress": {"[1 0 0]": {"PBEsol": 13, "r²SCAN": 16, "RPBE": 13}}}, "agreement_of_the_methods": "Each of the defect's volumes and slopes has 3 methods. Of the 3 that aren't close to zero, they agree on every sign, and their range is a median 20% of the largest size.", "series_in_PBEsol": {"hydrostatic_pressure": {"volume_change_%": [-1.5, 0.0, 1.5], "pressure_GPa": [1.85, 0.0, -1.74], "defect": {"change_in_formation_energy_meV": [-43, 0, 41], "mean_distance_from_Zn_to_its_12_nearest_Ti_Å": [2.827, 2.843, 2.858]}}, "biaxial_strain_on_(0 0 1)": {"strain_%": [-2.0, -1.0, 0.0, 1.0, 2.0], "stress_GPa": [-4.26, -2.1, 0.0, 2.02, 3.93], "volume_change_per_unit_strain": 1.18, "defect": {"change_in_formation_energy_meV": [-94, -46, 0, 42, 76], "mean_distance_from_Zn_to_its_12_nearest_Ti_Å": [2.823, 2.833, 2.843, 2.851, 2.86]}}, "uniaxial_stress_along_[1 0 0]": {"strain_%": [-1.0, 0.0, 1.0], "stress_GPa": [-1.24, 0.0, 1.11], "volume_change_per_unit_strain": 0.34, "defect": {"change_in_formation_energy_meV": [-11, 0, 15], "mean_distance_from_Zn_to_its_12_nearest_Ti_Å": [2.84, 2.843, 2.845]}}}, "run_times": ["PBEsol relaxation, in the DFT code (96 atoms): 41 s on 32 vCPUs (Intel Xeon).", "PBEsol relaxation and search for lower states of the perfect supercell, in the DFT code (96 atoms): 93 s on 32 vCPUs (AMD EPYC).", "PBEsol relaxation and search for lower states, in the DFT code (96 atoms): 450 s on 32 vCPUs (AMD EPYC 9755).", "PBEsol relaxations and searches for lower states under strain of the perfect supercell, in the DFT code, 3 runs (96 atoms): 123 to 207 s each on 32 vCPUs (AMD EPYC).", "PBEsol relaxations and searches for lower states under strain, in the DFT code, 3 runs (96 atoms): 522 to 1,060 s each on 32 vCPUs (AMD EPYC, Intel Xeon).", "r²SCAN relaxation and search for lower states of the perfect supercell, in the DFT code (96 atoms): 90 s on 32 vCPUs (AMD EPYC).", "r²SCAN relaxation and search for lower states, in the DFT code (96 atoms): 1,057 s on 32 vCPUs (Intel Xeon).", "RPBE relaxation and search for lower states of the perfect supercell, in the DFT code (96 atoms): 54 s on 32 vCPUs (AMD EPYC).", "RPBE relaxation and search for lower states, in the DFT code (96 atoms): 470 s on 32 vCPUs (AMD EPYC 9755)."]}